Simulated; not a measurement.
{"material": "amorphous Ge₄₃Se₅₇", "nominal_atomic_percent": {"Ge": 43.0, "Se": 57.0}, "how_its_cells_were_made": "A learned potential (a NEP) cooled 6 melts of about 100 atoms (starting temperature 1200 K) at 0.7 K/ps, under 0.3 GPa, and another, PET-MAD, annealed them. VASP, in r²SCAN+rVV10 without spin, then relaxed each glass's atoms and volume at 0 K. The melts were cooled under a load, which was chosen to bring six trial glasses near their measured densities. So fast a quench leaves more disorder than a real glass has, and the composition may really crystallise or unmix.", "cell": "Number 3 of 6. One cell's values scatter about the glass's.", "atoms_in_the_cell": {"Ge": 43, "Se": 57}, "structure": {"method": "A learned potential's quench, last relaxed in r²SCAN+rVV10 by our DFT code.", "cubic_cell_side_angstrom": 14.129, "positions_angstrom": {"Ge": [[2.54, 6.09, 10.59], [8.71, 11.05, 3.56], [11.58, 9.97, 1.83], [2.38, 2.8, 4.68], [12.43, 3.12, 5.7], [11.47, 5.85, 7.83], [2.36, 0.54, 7.53], [7.08, 4.74, 2.47], [0.58, 2.02, 8.67], [5.34, 6.1, 7.81], [4.94, 11.98, 12.03], [2.43, 9.55, 0.08], [1.18, 2.12, 1.31], [2.76, 8.29, 6.99], [13.55, 0.35, 1.55], [9.65, 0.99, 5.42], [6.71, 5.61, 14.12], [0.11, 5.03, 13.34], [13.98, 1.56, 12.2], [5.39, 11.92, 1.34], [3.76, 3.14, 11.36], [10.47, 10.35, 11.16], [8.42, 6.3, 9.85], [6.75, 9.16, 9.33], [3.74, 10.63, 4.28], [6.44, 7.98, 2.05], [8.1, 2.87, 14.11], [10.06, 7.63, 3.81], [14.11, 8.77, 8.45], [2.06, 12.64, 6.03], [7.46, 0.2, 9.09], [9.7, 13.78, 2.04], [0.16, 12.05, 1.54], [4.22, 5.78, 4.2], [9.49, 12.76, 8.82], [4.15, 13.77, 9.0], [7.45, 13.43, 13.15], [11.27, 3.33, 1.91], [0.31, 10.59, 3.61], [9.05, 3.24, 8.32], [11.04, 10.21, 6.76], [12.29, 1.33, 7.63], [14.03, 8.21, 11.69]], "Se": [[8.52, 2.71, 2.4], [11.72, 4.64, 3.96], [11.07, 11.88, 3.2], [10.92, 13.47, 6.82], [7.77, 1.71, 7.01], [9.69, 4.8, 6.64], [2.09, 5.14, 4.98], [5.81, 3.3, 13.79], [4.27, 6.74, 2.06], [0.09, 6.63, 9.86], [3.92, 1.73, 6.15], [4.2, 8.02, 9.02], [4.88, 7.53, 5.73], [9.71, 8.65, 1.51], [14.06, 4.17, 1.46], [12.26, 7.94, 6.86], [8.2, 13.53, 4.1], [12.4, 0.49, 13.61], [14.04, 11.66, 5.72], [5.12, 13.92, 13.48], [13.46, 4.65, 7.35], [2.0, 1.6, 13.23], [7.43, 7.78, 11.35], [12.94, 8.76, 3.35], [12.82, 10.83, 0.04], [2.06, 9.1, 11.77], [11.81, 1.07, 3.07], [7.65, 7.29, 7.8], [3.22, 2.34, 2.47], [0.27, 1.79, 4.83], [7.55, 4.09, 9.96], [7.2, 12.02, 11.22], [10.84, 2.19, 9.43], [3.23, 12.03, 10.46], [13.13, 3.73, 11.68], [4.89, 10.1, 13.59], [8.95, 1.08, 12.77], [7.91, 11.89, 0.77], [0.14, 0.22, 10.32], [9.48, 10.18, 8.81], [10.82, 6.28, 10.08], [2.52, 3.8, 9.38], [3.62, 10.73, 6.7], [10.78, 12.8, 10.82], [9.06, 4.92, 13.54], [9.08, 9.46, 5.48], [6.0, 12.88, 7.79], [5.14, 1.29, 10.36], [5.9, 10.16, 3.41], [12.94, 7.07, 13.47], [3.06, 12.87, 3.85], [2.14, 9.06, 3.59], [2.36, 5.47, 13.07], [2.1, 12.06, 0.25], [5.7, 3.94, 4.31], [7.71, 6.7, 3.89], [12.94, 9.98, 10.5]]}}, "density": {"method": "The volume that VASP's r²SCAN+rVV10 gave after the learned potential's quench.", "known_error": "It was about 4% under the measured density in 32 chalcogenide glasses and films.", "g_per_cm3": 4.49}, "thermal_conductivity": {"method": "Calculated by the harmonic theory of Allen and Feldman, in r²SCAN+rVV10 without spin, by our plane-wave PAW DFT code. That relaxed the cell's atoms again at its volume, to 0.003 eV/Å, and found its force constants by perturbation theory, at 300 eV and Γ. They were interpolated to 4×4×4 wavevectors, with the long-ranged forces of the Born charges. A mode's diffusivity sums its couplings to the others by the heat flux, and we gave that sum's delta function a Gaussian's standard deviation of 0.41 meV, which is four spacings of the lower half of the modes. The modes have Bose–Einstein statistics, and the structure is frozen at every temperature. Anharmonicity, the long free paths of sound waves, any electrons' heat and a film's interfaces are left out.", "known_error": "It usually reads low, and it failed its check on changes. For about 35 chalcogenide glasses and films at room temperature, it gave a median of about 0.75 of the measured value, and 0.6 to 1.15 for eight in ten. Most bulk selenides read about 0.7, as did Ge₂Sb₂Te₅, the best-measured film, while one laboratory's films and two Te-rich glasses mostly read high. It followed the changes among bulk Ge–Ga–Se glasses, but among like tellurides it did worse than assuming none. Other temperatures are unchecked, and many such glasses soften or crystallise below 600 K.", "at_300_k_w_per_m_k": 0.178, "along_x_y_and_z_at_300_k_w_per_m_k": [0.187, 0.186, 0.16], "by_temperature_w_per_m_k": {"100 K": 0.156, "150 K": 0.168, "200 K": 0.174, "250 K": 0.176, "300 K": 0.178, "400 K": 0.179, "500 K": 0.18, "600 K": 0.18}}, "dielectric_response": {"method": "Perturbation theory in r²SCAN+rVV10 by our DFT code, on one shifted k-point, with the ions' part from the harmonic modes at Γ. One soft mode can dominate that part in a cell.", "known_error": "These weren't checked against measurements, and defect levels in a quenched cell's gap can inflate them. In 99 chalcogenide cells the electronic constant was a median 6% above that of a method in VASP, and the static one 9%. In this cell, the program warned that the k-points may be too few for this response.", "electronic_dielectric_constant": 9.36, "static_dielectric_constant": 17.9, "mean_born_charges_e": {"Ge": 2.29, "Se": -1.73}}, "run_times": ["r²SCAN+rVV10 relaxation, perturbation theory with a field and Allen–Feldman sums in our DFT code (100 atoms): 994 s on 16 vCPUs (AMD EPYC)."]}